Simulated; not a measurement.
{"formula": "Ca3Si8P14", "space_group": "P2_1/c", "property": "elastic stiffness", "method": {"name": "r²SCAN, from the stresses under strains of about 1% with the atoms relaxed, at 0 K", "program": "dft", "known_error": "In our tests of r²SCAN on semiconductors and insulators without moments, the bulk modulus was typically 6% from the measured one (167 crystals), and the shear modulus 4%, mostly too high (57)."}, "notes": ["The constants are the independent ones, in Voigt's notation, with x along a and y in the plane of a and b.", "The first three moduli are a polycrystal's, as Hill's means of Reuss's and Voigt's bounds, and they give the sound speeds and the Debye temperature. The hydrostatic bulk modulus is a single crystal's, in the limit of zero pressure. The minimum conductivity is Cahill's estimate of what vibrations alone would carry in the same solid fully disordered, at high temperature, and isn't the crystal's.", "An elastically stable crystal can still have unstable vibrations.", "The remaining notes are on the crystal's structure and ground state.", "The gap in r²SCAN is typically 20 to 30% too narrow, by our tests."], "structure": {"cell": {"a": 12.176, "b": 13.566, "c": 6.248, "beta": 90.85}, "sites": [["Ca", "2a", 0, 0, 0], ["Ca", "4e", 0.3322, 0.1542, 0.8254], ["Si", "4e", 0.0834, 0.1872, 0.4632], ["Si", "4e", 0.111, 0.6859, 0.0417], ["Si", "4e", 0.3476, 0.5467, 0.8833], ["Si", "4e", 0.3499, 0.6879, 0.3829], ["P", "4e", 0.141, 0.0537, 0.6422], ["P", "4e", 0.1458, 0.1786, 0.129], ["P", "4e", 0.1628, 0.5471, 0.8732], ["P", "4e", 0.167, 0.6736, 0.3871], ["P", "4e", 0.4088, 0.1031, 0.2876], ["P", "4e", 0.4174, 0.5535, 0.2241], ["P", "4e", 0.4244, 0.6795, 0.7165]], "relaxed_in": "r²SCAN", "starting_structure": "a calculated one from the Materials Project"}, "values": {"bulk_modulus_GPa": 54.5, "shear_modulus_GPa": 38.4, "young_modulus_GPa": 93.4, "poisson_ratio": 0.21, "elastically_stable": true, "elastic_constants_GPa": {"C11": 138, "C12": 19.7, "C13": 22.5, "C22": 87.4, "C23": 38.7, "C33": 110, "C44": 49.5, "C55": 29.8, "C66": 36.4, "C15": -2.0, "C25": -6.1, "C35": -1.7, "C46": -8.1}, "density_g_per_cm3": 2.51, "hydrostatic_bulk_modulus_GPa": 53.8, "bulk_modulus_bounds_GPa": [53.8, 55.2], "shear_modulus_bounds_GPa": [36.8, 40.1], "universal_anisotropy_index": 0.48, "bulk_over_shear_modulus": 1.42, "young_moduli_along_x_y_z_GPa": [131, 71.8, 91.3], "linear_compressibilities_along_x_y_z_per_TPa": [5.28, 8.11, 5.2], "longitudinal_sound_speed_km_per_s": 6.5, "transverse_sound_speed_km_per_s": 3.92, "mean_sound_speed_km_per_s": 4.33, "debye_temperature_K": 470, "minimum_lattice_thermal_conductivity_W_per_m_K": 1.1}, "ground_state": {"method": "r²SCAN", "program": "dft", "energy_above_hull_meV_per_atom": 0, "magnetic_order": "none"}, "run_times": {"this_property": ["r²SCAN relaxation in a fixed cell for the elastic constants, 9 runs (50 atoms, 24 k-points): from 44 s (4 steps) to 85 s (7 steps) on 16 vCPUs (AMD EPYC), summing to 9.6 min."]}}